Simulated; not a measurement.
{"formula": "LaFe4Sb12", "space_group": "Im-3", "property": "relaxed structure and ground state", "method": {"name": "r²SCAN+D3", "program": "dft", "in_general": "The crystal is relaxed with density functional theory in a plane-wave PAW code, using r²SCAN+D3, with spin. That is r²SCAN, a meta-GGA functional, with the D3(BJ) correction for dispersion forces. DFT starts from a learned potential's guess (PET-MAD or PET-OMat) where that lies near the starting structure, and from the starting structure too where the guess goes far. A few collinear magnetic orders are tried wherever a moment survives, and the relaxation keeps the starting symmetry unless such an order lowers it. All this is at 0 K, for perfectly ordered crystals, without zero-point energy, spin–orbit coupling or a Hubbard U. D3 adds an attraction between pairs of atoms, whose strength goes by their elements and their numbers of neighbours. It is used with Becke–Johnson damping and without its three-body term. D4 has one, but its pair terms differ too, since they depend on charges and have other fitted numbers. In the binding between layers, chains or molecules, that difference outweighed the triples in about half of 38 crystals that we compared. For some elements the pairs' strength can change abruptly with the number of neighbours, which put steps of up to 75 meV per atom in the energies of their measured crystals as we scaled the cells. Such steps turned up with Cr, Mn, Fe, Co, Ni, Ge, Mo, Tc, Ru, Pd, In, Sn, W, Re, Tl and Pb, though seldom with some of them.", "caveats": ["In our tests, without D3, r²SCAN made most magnetic metals' net moments too large, a few by over half. A weak moment can be several times too large, and even a large one may not be real.", "r²SCAN puts the magnetic metals Cr, Fe and Co too low in energy beside many of their compounds, so one that has been made can seem unstable, most of all where that element is among its competing phases. In our tests, the formation energies of CoSb, Co₂P, Zr₂Co, HfCo₂, FeGe, FeSi and Cr₃Si lay about 0.1 to 0.2 eV per atom above measured ones, but those of Pt's alloys with Cr or Fe (CrPt₃, FePt, FePt₃ and Fe₃Pt) lay about as far below."]}, "notes": ["r²SCAN puts the magnetic metals Cr, Fe and Co too low in energy beside many of their compounds, so one that has been made can seem unstable, most of all where that element is among its competing phases. In our tests, the formation energies of CoSb, Co₂P, Zr₂Co, HfCo₂, FeGe, FeSi and Cr₃Si lay about 0.1 to 0.2 eV per atom above measured ones, but those of Pt's alloys with Cr or Fe (CrPt₃, FePt, FePt₃ and Fe₃Pt) lay about as far below.", "In our tests, without D3, r²SCAN made most magnetic metals' net moments too large, a few by over half. A weak moment can be several times too large, and even a large one may not be real.", "The dispersion term of r²SCAN+D3 can change abruptly with an atom's number of neighbours. As we scaled measured crystals' cells, this put steps of up to 43 meV per atom in the energies of some with Fe. We didn't check this crystal or its elements' references for such a step. One could make its cell and energy wrong."], "structure": {"cell": {"a": 9.108}, "sites": [["La", "2a", 0, 0, 0], ["Fe", "8c", 0.25, 0.25, 0.25], ["Sb", "24g", 0, 0.1616, 0.3365]], "relaxed_in": "r²SCAN+D3", "starting_structure": "a calculated one from the Materials Project", "before_relaxation": {"space_group": "Im-3", "cell": {"a": 9.139}, "sites": [["La", "2a", 0, 0, 0], ["Fe", "8c", 0.25, 0.25, 0.25], ["Sb", "24g", 0, 0.1626, 0.3357]]}}, "values": {"volume_Å3_per_atom": 22.22, "density_g_per_cm3": 8.01, "formation_energy_eV_per_atom": -0.174, "band_gap_eV": 0.0, "magnetic_order": "antiferromagnetic", "net_spin_moment_μB_per_formula_unit": 0.0, "largest_atomic_spin_moment_μB": 0.99}, "notes_on_the_results": {"notes": ["Relaxed LaFe₄Sb₁₂: space group Im-3, 17 atoms in the primitive cell, 22.22 Å³ per atom, 8.01 g/cm³", "Neighbours: La has 12 Sb at 3.40 Å [distorted icosahedron]. Fe has 6 Sb at 2.54 Å [octahedron, angles 85 to 95°]. Sb has 2 Fe at 2.54 Å (127° apart), 2 Sb at 2.94 and 2.98 Å and 1 La at 3.40 Å. The shortest La–Fe distance is 3.94 Å.", "Formation energy: −0.174 eV per atom, from double hcp La (space group P6_3/mmc), ferromagnetic bcc Fe (space group Im-3m) and rhombohedral Sb (space group R-3m).", "Magnetism: antiferromagnetic, with no net moment. Spins are opposed in all of the Fe–Fe pairs at 4.55 Å and in none at 6.44 Å. The spins form alternating (111) layers, 2.6 Å apart. The moments within atomic spheres, whose radii are about 0.4 of each atom's shortest bond and so grow with it, are Fe ±0.99 μB.", "This is the lowest state found from ten collinear starts. On the structure relaxed from parallel spins, rougher runs with fewer k-points give the states these energies in meV per Fe, by the share of Fe–Fe pairs that are opposed: this order (all at 4.54 Å), −5.7; half at 4.54 Å (0.4 to 0.7 μB on Fe), −2.6; 1/3 at 4.54 Å (0.8 μB on Fe), −2.0; parallel (0.5 μB on Fe), 0. With each relaxed and with the full k-points, this state lies 8.2 meV per Fe below parallel spins. The list leaves out further states, from +8.1 up.", "Band gap (r²SCAN+D3): none, so it is a metal. The density of states at the Fermi level, averaged over about 0.1 eV, is 0.24 per eV per atom."]}, "run_times": {"this_calculation": ["r²SCAN+D3 single point, 5 runs (17 atoms): from 7 s (5×5×5 k-mesh, light settings) to 24 s (108 k-points, spin-polarised, light settings) on 4 vCPUs (AMD EPYC), summing to 68 s.", "r²SCAN+D3 single point, 12 runs (spin-polarised): from 8 s (17 atoms, 5×5×5 k-mesh, light settings) to 45 s (34 atoms, 128 k-points) on 16 vCPUs (AMD EPYC), summing to 3.9 min.", "r²SCAN+D3 relaxation, 5 runs (spin-polarised): from 17 s (17 atoms, 5×5×5 k-mesh, 6 steps) to 60 s (17 atoms, 5×5×5 k-mesh, 5 steps) on 16 vCPUs, summing to 2.6 min.", "r²SCAN+D3 single point (17 atoms, 5×5×5 k-mesh, spin-polarised, light settings): 33 s on 16 vCPUs (AMD EPYC).", "r²SCAN+D3 single point with band energies (34 atoms, 128 k-points, bands at 32 k-points, spin-polarised): 54 s on 16 vCPUs (AMD EPYC).", "s-dftd3, D3 dispersion energies at several volumes (17 atoms): 1 s on 4 vCPUs (AMD EPYC).", "Together these used 2.2 vCPU-hours."]}}